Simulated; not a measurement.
{"formula": "BeO", "space_group": "P4_2/mnm", "property": "point defect", "of": {"defect": "Co on Be's site"}, "method": {"name": "HSE06 supercell at one k-point, with the atoms held where r²SCAN left them after a search in PBEsol, and corrected for its size", "program": "VASP 6.6.1, with our DFT code for the band gap and the permittivities, and pydefect 0.10.1 for the correction", "known_error": "Twelve levels of V to Ni in five semiconductors, none an oxide or halide, lay 0.2 eV too near the valence band on average and up to 0.75."}, "notes": ["Charges from +3 to −3 were calculated, in a supercell of 128 atoms whose images lie 10.7 Å apart. There, at one mean-value k-point, away from Γ, VASP relaxed 34 defect structures with PBEsol, and then, with r²SCAN, the best at each charge that the defect held. A relaxation stops, often at its first step in the second functional, once it is predicted to gain under 4 meV more in the first or 8 meV in the second, and that gain is counted. One that runs out of steps may have up to 50 meV left. The size correction (after Kumagai and Oba) uses a static permittivity of 5.7 to 7.3 by axis.", "VASP then ran HSE06 on six of the defect's structures and on the perfect cell, with the atoms held. Those are the states that were stable in r²SCAN or might become so, and the hybrid hasn't tested any other charge. The valence-band top is the perfect cell's highest level, moved by r²SCAN's step from its k-point to the true top, and the gap of 9.1 eV is HSE06's by our DFT code.", "Only the nearest neighbours are listed, so longer bonds may be left out.", "The remaining notes are on the crystal's structure and ground state.", "A real form can lie above another if it is made at high pressure or temperature. DFT can also misrank two forms, as r²SCAN puts rutile above anatase, and hcp Co above bcc.", "The gap in r²SCAN is typically 20 to 30% too narrow, by our tests."], "caution": "Some of these results are doubtful; see the notes after them.", "values": {"host_band_gap_eV": 9.14, "stable_charges": [1, 0, -1, -2, -3], "transition_levels": [{"charges": "+1/0", "above_valence_band_eV": 1.9, "below_conduction_band_eV": 7.24}, {"charges": "0/-1", "above_valence_band_eV": 6.42, "below_conduction_band_eV": 2.72}, {"charges": "-1/-2", "above_valence_band_eV": 8.28, "below_conduction_band_eV": 0.86}, {"charges": "-2/-3", "above_valence_band_eV": 8.98, "below_conduction_band_eV": 0.15}]}, "structure": {"cell": {"a": 4.604, "c": 2.683}, "sites": [["Be", "4f", 0.1733, 0.1733, 0], ["O", "4g", 0.1889, 0.8111, 0]], "relaxed_in": "r²SCAN", "starting_structure": "a calculated one from the Materials Project"}, "ground_state": {"method": "r²SCAN", "program": "our DFT code", "energy_above_hull_meV_per_atom": 15, "magnetic_order": "none"}, "notes_on_the_results": {"notes": ["As the Fermi level rises through the gap, the defect's charge goes from +1 to 0, then −1, then −2, then −3. (+1/0) lies 1.90 eV above the valence-band top and 7.24 eV below the conduction-band bottom. (0/−1) lies 6.42 eV above the valence-band top and 2.72 eV below the conduction-band bottom. (−1/−2) lies 8.28 eV above the valence-band top and 0.86 eV below the conduction-band bottom. (−2/−3) lies 8.98 eV above the valence-band top and 0.15 eV below the conduction-band bottom.", "Counting from the valence-band top, the study from r²SCAN's energies, in the same gap, has (+2/+1) at 0.39 eV; (+1/0) at 2.38 eV; (0/−1) at 6.25 eV; (−1/−2) at 8.07 eV; (−2/−3) at 8.70 eV.", "At a charge of +1, with four unpaired electrons and 80% of the atoms' spin on one Co, it has 4 O at 1.76 to 1.89 Å, where Be had 4 O at 1.61 to 1.67 Å. At a charge of 0, with three unpaired electrons and 92% of the atoms' spin on one Co, it has 4 O at 1.86 to 1.93 Å, where Be had 4 O at 1.61 to 1.67 Å. At a charge of −1, with two unpaired electrons and 96% of the atoms' spin on one Co, it has 4 O at 1.84 to 2.03 Å, where Be had 4 O at 1.61 to 1.67 Å. At a charge of −2, with one unpaired electron and 85% of the atoms' spin on one Co, it has 4 O at 1.84 to 2.24 Å and 1 Be at 2.17 Å, where Be had 4 O at 1.61 to 1.67 Å, and lies 0.5 Å off the site, and one Be atom has moved 0.8 Å towards the defect's site. At a charge of −3, it has 4 O at 1.88 to 2.24 Å and 4 Be at 2.03 to 2.27 Å, where Be had 4 O at 1.61 to 1.67 Å and 1 Be at 2.26 Å, and lies 0.6 Å off the site, and one Be atom has moved 0.8 Å towards the defect's site.", "Where Co has a partly filled d or f shell, its levels are less sure, since its structures and spins are r²SCAN's, and a hybrid too can misplace such a shell. That near the conduction-band bottom, and at so high a charge, (−2/−3) may not lie in the gap at all, given the error of the correction for the cell's size.", "HSE06 often makes so wide a gap too narrow, by a few tenths of an eV or, in the widest, by over 2 eV, so levels may lie further from one edge or both than is given, and one just inside the true gap may be missed.", "The remaining notes are on the crystal's structure and ground state.", "The crystal lies 15 meV per atom above another structure of this formula, a measured one (COD 9008861) in space group P6_3mc."]}, "run_times": {"this_property": ["Our DFT code, r²SCAN single point (8 atoms, 160 k-points): 4 s on 4 vCPUs (AMD EPYC).", "Our DFT code, HSE06 single point with band energies (8 atoms, 108 k-points, bands at 1 k-point): 7 s on 16 vCPUs (AMD EPYC).", "Our DFT code, r²SCAN single point with band energies (8 atoms, 539 k-points, bands at 4 k-points): 5 s on 4 vCPUs (AMD EPYC).", "Our DFT code, r²SCAN DFPT Γ-point phonons, permittivity and Born charges with their ground state (8 atoms, 160 k-points, further k-points of its own for the field's response): 12 s on 4 vCPUs (AMD EPYC).", "pydefect, finite-size charge corrections, 44 runs: 2 to 3 s each on 4 vCPUs, summing to 1.8 min.", "Its runs, timed or not, include those on the perfect crystal, and the semilocal search for the defect's structures."]}}